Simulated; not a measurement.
{"formula": "ZnIn2TeSe3", "space_group": "P1", "property": "spin–orbit splittings at the band edges", "method": {"name": "r²SCAN with spin–orbit coupling", "program": "dft", "known_error": "In our tests on 11 semiconductors with no atom heavier than tellurium, r²SCAN's split-off energies were typically 5% under the measured ones (in Carrier and Wei, arXiv:cond-mat/0403409), while its gaps are usually too narrow, and its spin splittings have had only one test against measurement (Sakano et al., arXiv:1205.3005)."}, "notes": ["The bands, and so the gap, were made self-consistent with spin–orbit coupling, with no atom moved.", "The remaining notes are on the crystal's structure and ground state.", "The gap in r²SCAN+rVV10 is typically 20 to 30% too narrow, by our tests."], "caution": "Some of these results are doubtful; see the notes after them.", "values": {"r²SCAN_gap_without_the_coupling_eV": 1.28, "r²SCAN_gap_with_the_coupling_eV": 1.18, "valence_top_at": "Γ", "conduction_bottom_at": "Γ", "valence_spin_splitting_meV": 0, "valence_spin_splitting_coefficient_α_eV_Å": 0.24, "conduction_spin_splitting_meV": 0, "conduction_spin_splitting_coefficient_α_eV_Å": 0.32}, "structure": {"cell": {"a": 5.817, "b": 5.836, "c": 7.105, "alpha": 113.3, "beta": 113.18, "gamma": 90.82}, "sites": [["Zn", "1a", 0, 0, 0], ["In", "1a", 0.2588, 0.7745, 0.5139], ["In", "1a", 0.4881, 0.5154, 0.0026], ["Te", "1a", 0.8619, 0.3536, 0.2822], ["Se", "1a", 0.0892, 0.1414, 0.7466], ["Se", "1a", 0.385, 0.9214, 0.26], ["Se", "1a", 0.6464, 0.6243, 0.7455]], "relaxed_in": "r²SCAN+rVV10", "starting_structure": "a calculated one from the Open Quantum Materials Database"}, "ground_state": {"method": "r²SCAN+rVV10", "program": "dft", "energy_above_hull_meV_per_atom": 9, "magnetic_order": "none"}, "notes_on_the_results": {"notes": ["Without the coupling, the valence edge at Γ has three levels within 341 meV. With it, the second pair of levels there lies 241 meV lower than the first, and the third 664 meV lower. The closest fit to one threefold level has a split-off energy of 490 meV. That doesn't count as a value, since levels so far apart may be unrelated, and fit by chance.", "Without the coupling, the conduction edge isn't a threefold level that lies clear of the other bands, so it gets no split-off energy.", "Spins at the valence edge: the band's two branches lie within 1 meV of each other. Near Γ they part by 2αk, with a linear coefficient α of 0.24 eV Å roughly along [3 2 0], 0.07 roughly along [1 1 2], and next to nothing at right angles to both. The spins keep mostly to one axis, roughly along [2 0 1]. Their component along it makes up 94% of their squared length, with each direction of k weighted by its splitting squared. Rashba's pattern makes up 53% of the spins' squared length, with the same weights.", "Spins at the conduction edge: the band's two branches lie within 1 meV of each other. Near Γ they part by 2αk, with a linear coefficient α of 0.32 eV Å roughly along [3 −2 −3], 0.17 roughly along [1 0 1], and 0.06 at right angles to both. The spins mix Rashba's pattern with a radial one. Their component along any one axis makes up at most 77% of their squared length, with each direction of k weighted by its splitting squared. Rashba's pattern makes up 76% of the spins' squared length, with the same weights."]}, "run_times": {"this_property": ["r²SCAN single point (7 atoms, 4×4×4 k-mesh): 17 s on 4 vCPUs (AMD EPYC).", "r²SCAN single point (7 atoms, 240 k-points): 18 s on 16 vCPUs (AMD EPYC).", "r²SCAN single point with band energies (7 atoms, 4×4×4 k-mesh, bands at 196 k-points): 18 s on 16 vCPUs (AMD EPYC).", "r²SCAN single point with band energies (7 atoms, 4×4×4 k-mesh, bands at 7 k-points): 17 s on 4 vCPUs (AMD EPYC).", "r²SCAN+SOC single point with band energies (7 atoms, 4×4×4 k-mesh, with a search for the band edges over many further k-points): 42 s on 16 vCPUs (AMD EPYC).", "Together these used 23 vCPU-minutes."]}}